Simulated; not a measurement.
{"formula": "Al2RhC4O4Cl7", "space_group": "P-1", "property": "orbital make-up of the electronic states", "method": {"name": "r²SCAN+rVV10, with Löwdin's projections of the states", "program": "our DFT code", "known_error": "In our tests on 61 crystals, our DFT code and VASP agreed within 0.05 eV on a centre and 1 point on a share nine times in ten, but another choice of orbitals often changes a share by 10 to 60% of itself, and typically moves a centre by 0.1 eV, or by 0.3 for an early metal's d and 0.7 for a metal's p."}, "notes": ["Our DFT code projects the states on free atoms' orbitals, made orthogonal by Löwdin's method, and our own script averages over energy, so counts and shares are approximate.", "A shell's centre is the mean energy of the middle 80% of its filled states, over all its element's atoms, and its marks are the means around their 10% and 90% points. Its count includes its share of the bonds, so a formally empty shell has one too.", "What a shell has below the lowest energy that is counted, as in the 2s bands of N, O and F, is left out, so its count can be short.", "Energies are from the valence-band top, and states are counted down to −12 eV. A shell may have gaps between its marks, so its centre is a mean and needn't be a level. Weight in a distant band can pull a mark far out, and the centre too.", "The shares of the highest filled and the lowest empty state are means over any states that are degenerate with them. Those within 0.3 eV can differ, since a flatter band nearby can outweigh that state.", "The rest of the states lies in shells that aren't named, such as most elements' outer s, or in no orbital, as between the atoms. Most metals' empty p shells aren't projected on, so their neighbours' counts and shares take in part of that weight.", "The remaining notes are on the crystal's structure and ground state.", "In a crystal of molecules, the gap in r²SCAN+rVV10 was typically 35 to 45% narrower than by G₀W₀ in our tests."], "structure": {"cell": {"a": 9.487, "b": 9.425, "c": 9.943, "alpha": 78.04, "beta": 76.89, "gamma": 65.81}, "sites": [["Al", "2i", 0.1634, 0.3066, 0.1777], ["Al", "2i", 0.2947, 0.9316, 0.4262], ["Rh", "1a", 0, 0, 0], ["Rh", "1h", 0.5, 0.5, 0.5], ["C", "2i", 0.0631, 0.1509, 0.861], ["C", "2i", 0.2174, 0.8527, 0.98], ["C", "2i", 0.2947, 0.4931, 0.5128], ["C", "2i", 0.4702, 0.4673, 0.7031], ["O", "2i", 0.1002, 0.2365, 0.7789], ["O", "2i", 0.1754, 0.4887, 0.5254], ["O", "2i", 0.3437, 0.7693, 0.9663], ["O", "2i", 0.4486, 0.4473, 0.8203], ["Cl", "2i", 0.0736, 0.6088, 0.8494], ["Cl", "2i", 0.1621, 0.193, 0.4055], ["Cl", "2i", 0.1854, 0.8401, 0.3202], ["Cl", "2i", 0.2492, 0.4816, 0.1773], ["Cl", "2i", 0.255, 0.8618, 0.6438], ["Cl", "2i", 0.3149, 0.1319, 0.0519], ["Cl", "2i", 0.4664, 0.1185, 0.6559]], "relaxed_in": "r²SCAN+rVV10", "starting_structure": "a measured one from the Crystallography Open Database"}, "values": {"filled_shells": {"Al 3p": {"electrons_per_atom": 0.8, "centre_eV": -3.22, "lower_mark_eV": -4.4, "upper_mark_eV": -1.9}, "Rh 4d": {"electrons_per_atom": 8.0, "centre_eV": -2.43, "lower_mark_eV": -7.9, "upper_mark_eV": -0.1}, "C 2p": {"electrons_per_atom": 2.0, "centre_eV": -6.34, "lower_mark_eV": -8.0, "upper_mark_eV": -4.8}, "O 2p": {"electrons_per_atom": 4.3, "centre_eV": -6.67, "lower_mark_eV": -9.0, "upper_mark_eV": -4.6}, "Cl 3p": {"electrons_per_atom": 5.5, "centre_eV": -2.18, "lower_mark_eV": -4.2, "upper_mark_eV": -1.1}}, "shares_within_0.3_eV_of_the_valence_band_top_percent": {"Rh 4d": 70, "Cl 3p": 14, "C 2p": 2, "the rest": 14}, "shares_within_0.3_eV_of_the_conduction_band_bottom_percent": {"C 2p": 58, "O 2p": 27, "Cl 3p": 5, "Al 3p": 1, "the rest": 9}, "shares_of_the_highest_filled_state_percent": {"Rh 4d": 71, "Cl 3p": 12, "C 2p": 2, "the rest": 14}, "shares_of_the_lowest_empty_state_percent": {"C 2p": 57, "O 2p": 27, "Cl 3p": 4, "Al 3p": 2, "the rest": 10}}, "ground_state": {"method": "r²SCAN+rVV10", "program": "our DFT code", "energy_above_hull_meV_per_atom": 217, "magnetic_order": "none"}, "notes_on_the_results": {"notes": ["The remaining notes are on the crystal's structure and ground state.", "Its volume ends 9% smaller than in the measured structure from which it began. The calculation leaves out thermal and zero-point expansion."]}, "run_times": {"this_property": ["Our DFT code, r²SCAN+rVV10 single point with density of states (36 atoms, 3×3×3 k-mesh, 294-point k-mesh for the density of states): 3.9 min on 16 vCPUs (Intel Xeon)."]}}